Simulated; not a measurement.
{"material": "Pmc2₁ ScAlN₂(010) on I4/mmm WSi₂(001), which rearranged", "what": "A dielectric film's permittivity, and the inverse capacitance of its ideal interface, calculated in r²SCAN+rVV10", "check_against_measurements": "The interface capacitance from this method failed its check against measurements, so it is only an ideal, abrupt interface's and shouldn't be taken for a real device's. On six measured capacitors it did worse than guessing, being about 60 m²/F too low for two of amorphous Al₂O₃, for which sapphire stood in, and from 7 too low to 9 too high for the others. The permittivities were far better than guessing, but also missed the bars that were set beforehand: the static one through a few crystals with soft modes, and the electronic one narrowly.", "cell": {"method": "Both lattices are from r²SCAN+rVV10 in VASP, and the electrode is strained to fit the film. This is the pair's smallest fit, whose faces needn't be those that would grow. The learned potential PET-MAD, with D3's dispersion, relaxed 32 placings and chose the endings and how the two lie. r²SCAN+rVV10 in our DFT code then relaxed the stack to 0.01 eV/Å, within any symmetry that it nearly had, and with the electrode's last 3 Å held where that potential left it. The DFT runs have no spin. It wasn't searched for unstable modes, and nothing tests whether the two would react.", "film": {"bulk_lattice_lengths_A": [3.322, 5.916, 4.934], "atoms": 64, "thickness_between_outer_atoms_A": 21.7, "plane_at_the_interface_before_relaxing": "2 N and 2 Sc"}, "electrode": {"bulk_lattice_lengths_A": [3.204, 3.204, 7.795], "atoms": 27, "thickness_between_outer_atoms_A": 10.7, "plane_at_the_interface_before_relaxing": "3 Si", "strain_in_the_plane": "+3.7% and +2.7%"}, "shortest_distance_across": "1.74 Å, from the electrode's Si to the film's N"}, "warnings": ["The film is one ordered cell that stands in for an alloy, and its face is named on that cell's axes.", "Some of these results are doubtful; see the notes after them."], "with_frozen_ions": {"method": "r²SCAN+rVV10, with electrons and then holes drawn in by a charged sheet over the film. The ions are frozen.", "program": "our DFT code", "no_value": "The gate changed the filling of the film's own levels by more than our limit, which is 2% of the added carriers, with both electrons and holes. That says nothing of a real stack's leakage, since this functional's gaps are too narrow and the levels may belong to the film's cut faces."}, "bulk_crystal": {"method": "The dielectric response of the film's bulk crystal in r²SCAN+rVV10, along the film's normal, at 0 K and in a fixed cell", "program": "our DFT code", "known_error": "Against measurements, the electronic value was 5% too high on average (41 crystals). The static one was a median of 5% off (43), but up to 60% too high where a mode is soft, and over three times too high in rutile.", "pressure_at_this_lattice_GPa": -0.7, "static_permittivity": 9.84, "electronic_permittivity": 5.24}, "structure": {"about": "As relaxed above. The first 64 atoms are the film's.", "cell_in_the_plane_A": [[3.322, 0.0], [0.0, 9.868]], "symbols": "Sc N Al N N Al N Sc Sc N Al N N Al N Sc Sc N Al N N Al N Sc Sc N Al N N Al N Sc Sc N Al N N Al N Sc Sc N Al N N Al N Sc Sc N Al N N Al N Sc Sc N Al N N Al N Sc Si W Si Si W Si Si W Si Si W Si Si W Si Si W Si Si W Si Si W Si Si W Si", "positions_A": "3.32 9.52 39.66; 3.32 2.55 39.61; 1.66 2.10 38.78; 1.66 0.18 38.64; 1.66 2.64 36.96; 1.66 4.52 36.85; 3.32 -0.01 35.94; 3.32 2.15 35.89; 0.00 -0.32 33.82; 0.00 2.46 33.77; 1.66 2.05 32.85; 1.66 0.17 32.74; 1.66 2.64 31.07; 1.66 4.52 30.96; 0.00 -0.01 30.03; 0.00 2.15 29.99; 0.00 -0.32 27.93; 0.00 2.46 27.87; 1.66 2.05 26.95; 1.66 0.17 26.84; 1.66 2.63 25.17; 1.66 4.50 25.06; 0.00 0.00 24.14; 0.00 2.16 24.07; 3.32 -0.33 22.05; 3.32 2.48 21.95; 1.66 2.05 21.02; 1.66 0.17 20.99; 1.66 2.55 19.22; 1.66 4.38 19.12; 3.32 0.10 18.35; 0.00 2.27 17.97; 3.32 4.58 39.66; 3.32 7.48 39.61; 1.66 7.04 38.78; 1.66 5.11 38.64; 1.66 7.58 36.96; 1.66 9.45 36.85; 3.32 4.92 35.94; 3.32 7.08 35.89; 0.00 4.61 33.82; 0.00 7.39 33.77; 1.66 6.99 32.85; 1.66 5.11 32.73; 1.66 7.57 31.07; 1.66 9.45 30.96; 0.00 4.92 30.03; 0.00 7.08 29.99; 0.00 4.61 27.92; 0.00 7.38 27.88; 1.66 6.98 26.95; 1.66 5.10 26.82; 1.66 7.57 25.18; 1.66 9.46 25.07; 0.00 4.90 24.11; 0.00 7.05 24.11; 3.32 4.61 21.98; 3.32 7.35 22.01; 1.66 6.99 21.08; 1.66 5.10 20.85; 1.66 7.63 19.34; 1.66 9.51 19.22; 3.32 4.76 18.15; 0.00 6.92 18.40; 3.32 7.73 6.00; 1.66 9.37 7.20; 3.32 7.73 8.46; 1.66 9.39 9.74; 3.32 7.72 11.00; 1.66 9.42 12.30; 3.32 7.72 13.54; 1.66 9.32 14.83; 3.32 7.46 15.93; 3.32 4.44 6.00; 1.66 6.09 7.20; 3.32 4.44 8.46; 1.66 6.07 9.73; 3.32 4.43 11.02; 1.66 6.08 12.27; 3.32 4.37 13.61; 1.66 6.00 14.80; 3.32 4.53 16.30; 3.32 1.15 6.00; 1.66 2.80 7.20; 3.32 1.15 8.46; 1.66 2.80 9.75; 3.32 1.17 11.04; 1.66 2.77 12.36; 3.32 1.25 13.81; 1.66 2.96 14.98; 3.32 -0.29 16.66"}, "notes_on_the_results": {"warnings": ["The electrode's bonds have changed by 0.19 Å rms since it was joined, so it may no longer have the named structure."]}, "run_times": ["structure search with the learned potential PET-MAD and D3 (91 atoms): 162 s on 16 vCPUs (AMD EPYC).", "r²SCAN+rVV10 relaxation of the stack in our DFT code (91 atoms): 495 s on 16 vCPUs (AMD EPYC).", "r²SCAN+rVV10 gating of the stack in our DFT code, with no result, 2 runs: 332 to 371 s each on 16 vCPUs (AMD EPYC).", "r²SCAN+rVV10 dielectric response of the bulk crystal in our DFT code (8 atoms): 21 s on 16 vCPUs (AMD EPYC)."]}